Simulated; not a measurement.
{"formula": "Dy2VO5", "space_group": "P2_1/c", "property": "Bader charges", "method": {"name": "r²SCAN+U (U = 1 eV on V), with Bader's analysis of the density", "program": "our DFT code", "known_error": "In our tests on ten compounds of lanthanides with 4f in the core, our DFT code's charge on the lanthanide was 0.03 to 0.08 e higher than VASP's, and no other element's differed by more."}, "notes": ["Sites are numbered by element in the order of the structure's list, and are given only where an element's atoms differ by 0.05 e or more.", "A Bader charge is not an oxidation state: in a salt it's usually smaller, and in an alloy it also counts how the atoms share the space.", "Our own script averages the atoms' charges, and gives any maximum of the density on a bond between two like atoms of a non-metal or metalloid to those atoms.", "The remaining notes are on the crystal's structure and ground state.", "Dy is calculated as trivalent, with its 4f electrons held in the core, so their moment and levels are left out. Its PAW file is pslibrary's, regenerated with an added f projector that was set by agreement with VASP.", "r²SCAN+U can choose the wrong magnetic order, or give one to a crystal that really has none.", "A U can give moments to a compound with one d electron that really has none, as it does the metal SrVO₃, and VO₂, whose ions really pair."], "structure": {"cell": {"a": 9.171, "b": 7.018, "c": 6.703, "beta": 95.24}, "sites": [["Dy", "4e", 0.0287, 0.1184, 0.2325], ["Dy", "4e", 0.3484, 0.1476, -0.0413], ["V", "4e", 0.3075, 0.6023, -0.0386], ["O", "4e", 0.1095, 0.6421, 0.9567], ["O", "4e", 0.1042, 0.1193, 0.9104], ["O", "4e", 0.2789, 0.0829, 0.2666], ["O", "4e", 0.3775, 0.0671, 0.6391], ["O", "4e", 0.3982, 0.6757, 0.4841]], "relaxed_in": "r²SCAN+U (U = 1 eV on V)", "starting_structure": "a calculated one from the Materials Project"}, "values": {"mean_charges_e": {"Dy": 2.21, "V": 2.11, "O": -1.31}, "charges_of_unlike_sites_e": {"O1": -1.32, "O2": -1.42, "O3": -1.3, "O4": -1.23, "O5": -1.26}, "mean_basin_volumes_Å3": {"Dy": 13.3, "V": 8.8, "O": 14.4}}, "ground_state": {"method": "r²SCAN+U", "program": "our DFT code", "energy_above_hull_meV_per_atom": 41, "magnetic_order_without_4f_moments": "antiferromagnetic"}, "run_times": {"this_property": ["Our DFT code, r²SCAN+U single point with Bader charges (32 atoms, 96 k-points, spin-polarised): 1.9 min on 16 vCPUs (AMD EPYC)."]}}